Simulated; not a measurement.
{"formula": "Sr2YSbO6", "space_group": "P2_1/c", "property": "point defect", "of": {"defect": "N on O's site", "site": ["O", "4e", 0.2683, 0.7008, 0.039]}, "method": {"name": "DD-RSH-CAM supercell at one k-point, with the atoms held where r²SCAN left them after a search in PBEsol, and corrected for its size", "program": "Our DFT code for the hybrid's energies, with VASP 6.6.1 for the search and the defect's orbitals, our DFT code for the band gap and the permittivities, and pydefect 0.10.1 for the correction", "known_error": "Four deep acceptors' levels were 0.4 to 1.2 eV deeper than measured. Those checks against measurement, and any on this hybrid's levels in the notes, took its energies from VASP, and weren't repeated with our DFT code's, which are used here."}, "notes": ["Charges from +1 to −1 were calculated, in a supercell of 80 atoms whose images lie 11.6 Å apart. There, at one mean-value k-point, away from Γ, VASP relaxed twelve defect structures with PBEsol, and then, with r²SCAN, the best at each charge that the defect held. A relaxation stops, often at its first step in the second functional, once it is predicted to gain under 4 meV more in the first or 8 meV in the second, and that gain is counted. One that runs out of steps may have up to 50 meV left. The size correction (after Kumagai and Oba) uses a static permittivity of 15.4 to 17.5 by axis. Of three sites it is on the one that is lowest at a charge of −1, by 0.00 and 0.03 eV in PBEsol. Its other charges were started only there, and on another site its levels may differ.", "Each charge's spin was chosen at a k-point that splits degenerate levels, and in PBEsol unless another came close there, so a higher one may be the true one. Only the nearest neighbours are listed, so longer bonds may be left out.", "In our tests on nine oxides of Zn, Cd or main-group metals, DD-RSH-CAM's gap was always wider than the measured one, by 0.7 eV on average. So this gap may be too wide, and levels may lie nearer one edge or both than is given.", "The remaining notes are on the crystal's structure and ground state.", "The gap in r²SCAN is typically 20 to 30% too narrow, by our tests."], "caution": "The crystal's structure or ground state is in some doubt; see the notes after the results.", "structure": {"cell": {"a": 5.814, "b": 5.865, "c": 10.07, "beta": 125.03}, "sites": [["Sr", "4e", 0.2583, 0.0328, 0.7505], ["Y", "2a", 0, 0, 0], ["Sb", "2d", 0.5, 0, 0.5], ["O", "4e", 0.1893, 0.0201, 0.2651], ["O", "4e", 0.2683, 0.7008, 0.039], ["O", "4e", 0.3438, 0.228, 0.0414]], "relaxed_in": "r²SCAN", "starting_structure": "a calculated one from the Materials Project"}, "values": {"host_band_gap_eV": 7.33, "stable_charges": [1, 0, -1], "transition_levels": [{"charges": "+1/0", "above_valence_band_eV": 2.71, "below_conduction_band_eV": 4.62}, {"charges": "0/-1", "above_valence_band_eV": 3.7, "below_conduction_band_eV": 3.62}]}, "ground_state": {"method": "r²SCAN", "program": "our DFT code", "energy_above_hull_meV_per_atom": 0, "magnetic_order": "none"}, "notes_on_the_results": {"notes": ["VASP then ran DD-RSH-CAM on three of the defect's structures and on the perfect cell, with the atoms held. Those are the states that were stable in r²SCAN or might become so, and the hybrid hasn't tested any other charge. The valence-band top is the perfect cell's highest level, moved by r²SCAN's step from its k-point to the true top, and the gap of 7.3 eV is DD-RSH-CAM's by our DFT code. These values leave out spin–orbit coupling, which hardly changes the ground state's gap. DD-RSH-CAM's share of exact exchange falls from 100% at short range to 27% at long range, which is the inverse of the crystal's electronic permittivity, and is half way between at 0.3 Å. Our DFT code then ran each of VASP's DD-RSH-CAM supercells again, with its own PAW files, starting from VASP's spins, and sought no other spin. The hybrid's energies and forces, the potentials for its size corrections and the perfect cell's levels are all our DFT code's. VASP's runs give only the shapes and heights of the defect's orbitals, which decide whether a state counts, and the atoms' shares of the spin.", "As the Fermi level rises through the gap, the defect's charge goes from +1 to 0, then −1. (+1/0) lies 2.71 eV above the valence-band top and 4.62 eV below the conduction-band bottom. (0/−1) lies 3.70 eV above the valence-band top and 3.62 eV below the conduction-band bottom.", "Counting from the valence-band top, the study from r²SCAN's energies, in HSE06's gap of 5.8 eV, has (+1/0) at 1.52 eV; (0/−1) at 2.52 eV. That puts (+1/0) 4.25 eV and (0/−1) 3.26 eV below HSE06's conduction-band bottom. That study's figures are by VASP.", "At a charge of −1, it has 1 Sb at 1.97 Å, 1 Y at 2.17 Å and 3 Sr at 2.57 to 2.82 Å, where O had 1 Sb at 1.99 Å, 1 Y at 2.23 Å and 3 Sr at 2.56 to 2.93 Å. At a charge of 0, with one unpaired electron and 83% of the atoms' spin on one N, it has 1 Sb at 2.02 Å, 1 Y at 2.28 Å and 3 Sr at 2.65 to 2.90 Å, where O had 1 Sb at 1.99 Å, 1 Y at 2.23 Å and 3 Sr at 2.56 to 2.93 Å. At a charge of +1, with two unpaired electrons and 81% of the atoms' spin on one N, it has 1 Sb at 2.09 Å, 1 Y at 2.40 Å and 3 Sr at 2.79 to 3.00 Å, where O had 1 Sb at 1.99 Å, 1 Y at 2.23 Å and 3 Sr at 2.56 to 2.93 Å.", "The remaining notes are on the crystal's structure and ground state.", "Learned potentials relaxed some other structures of this formula and put them higher, and DFT didn't calculate them, so one may still be lower."]}, "run_times": {"this_property": ["Our DFT code, r²SCAN DFPT permittivity and Born charges with their ground state (20 atoms, 36 k-points, further k-points of its own for the field's response): 15 s on 16 vCPUs (AMD EPYC).", "Our DFT code, RPA@r²SCAN dielectric matrix at one q-point with its ground state (20 atoms, 2 k-points, 1,173 empty bands, 150 eV screening cutoff): 29 s on 16 vCPUs (AMD EPYC).", "Our DFT code, DD-RSH-CAM single point (20 atoms, 24 k-points): 68 s on 16 vCPUs (AMD EPYC).", "Our DFT code, DD-RSH-CAM's screened stand-in single point with band energies (20 atoms, 24 k-points, bands at 4 k-points): 1.8 min on 16 vCPUs (AMD EPYC).", "Our DFT code, r²SCAN single point (20 atoms, 36 k-points): 12 s on 4 vCPUs (AMD EPYC).", "Our DFT code, HSE06 single point with band energies (20 atoms, 24 k-points, bands at 4 k-points): 97 s on 16 vCPUs (AMD EPYC).", "Our DFT code, r²SCAN single point with band energies (20 atoms, 64 k-points, bands at 4 k-points): 16 s on 4 vCPUs (AMD EPYC).", "Our DFT code, r²SCAN DFPT Γ-point phonons, permittivity and Born charges with their ground state (20 atoms, 36 k-points, further k-points of its own for the field's response): 40 s on 16 vCPUs (AMD EPYC).", "pydefect, finite-size charge corrections, 16 runs: 2 to 3 s each on 4 vCPUs, summing to 44 s.", "Our DFT code, DD-RSH-CAM single point of a supercell, 4 runs (80 atoms, 1 k-point): from 3.9 min to 62 min (spin-polarised) on 4 vCPUs (Intel Xeon), summing to 93 min.", "Its runs, timed or not, include those on the perfect crystal, and the semilocal search for the defect's structures."]}}